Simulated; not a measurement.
{"formula": "CsGdCdTe3", "space_group": "Cmcm", "property": "altermagnetism and spin splitting", "method": {"name": "r²SCAN+rVV10", "program": "dft", "known_error": "Its classing of a given order agreed with a second analysis for all 137 antiferromagnets in our tests, so it is as sure as the calculated order and structure."}, "notes": ["The values leave out spin–orbit coupling.", "The remaining notes are on the crystal's structure and ground state.", "The gap in r²SCAN+rVV10 is typically 20 to 30% too narrow, by our tests.", "With spin–orbit coupling a gap in r²SCAN+rVV10 is usually too narrow, so it needn't be nearer the real one than the gap without.", "r²SCAN+rVV10 can choose the wrong magnetic order, or give one to a crystal that really has none."], "caution": "The crystal's structure or ground state is in some doubt; see the notes after the results.", "structure": {"cell": {"a": 4.526, "b": 16.703, "c": 11.843}, "sites": [["Cs", "4c", 0, 0.2519, 0.25], ["Gd", "4a", 0, 0, 0], ["Cd", "4c", 0, 0.5407, 0.25], ["Te", "4c", 0, 0.9356, 0.25], ["Te", "8f", 0, 0.3743, 0.5471]], "relaxed_in": "r²SCAN+rVV10", "starting_structure": "a measured one from the Crystallography Open Database"}, "values": {"is_altermagnet": false, "largest_spin_moment_within_a_sphere_μB": 7.03, "best_other_order_less_best_altermagnet_meV_per_magnetic_atom": -0.9}, "ground_state": {"method": "r²SCAN+rVV10", "program": "dft", "energy_above_hull_meV_per_atom": 0, "magnetic_order": "antiferromagnetic"}, "notes_on_the_results": {"notes": ["In the calculated order, spins are opposed in all of the Gd–Gd pairs at 4.53 Å and in all at 5.92 Å. The real crystal's pattern can be another.", "It isn't an altermagnet, since a translation takes one spin's atoms to the other's, which makes the two spins' bands the same at every k-point. Of the orders that were searched, the best altermagnet lies 0.9 meV per Gd higher. That compares the best order of each sort on the structure and k-points of the search's rougher runs, and so leaves out what each gains by relaxing.", "The remaining notes are on the crystal's structure and ground state.", "The ground state's band edges weren't searched for again with spin–orbit coupling, so its gap with that may be too wide."]}}